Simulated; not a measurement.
{"formula": "Sc2Rh2In3", "space_group": "C2/m", "property": "orbital make-up of the electronic states", "method": {"name": "r²SCAN, with Löwdin's projections of the states", "program": "our DFT code", "known_error": "In our tests on 61 crystals, our DFT code and VASP agreed within 0.05 eV on a centre and 1 point on a share nine times in ten, but another choice of orbitals often changes a share by 10 to 60% of itself, and typically moves a centre by 0.1 eV, or by 0.3 for an early metal's d and 0.7 for a metal's p."}, "notes": ["Our DFT code projects the states on free atoms' orbitals, made orthogonal by Löwdin's method, and our own script averages over energy, so counts and shares are approximate.", "A shell's centre is the mean energy of the middle 80% of its filled states, over all its element's atoms, and its marks are the means around their 10% and 90% points. Its count includes its share of the bonds, so a formally empty shell has one too.", "Energies are from the Fermi level, and states are counted down to −12 eV, or −17 for Sc 3d, In 5s and In 5p. A shell may have gaps between its marks, so its centre is a mean and needn't be a level. Weight in a distant band can pull a mark far out, and the centre too.", "Densities of states are of both spins, and are converged to about 5%, except beside narrow peaks and in dips. Those at the Fermi level are averaged over about 0.1 eV, so beside a steep edge they take in its tail.", "The rest of the states lies in shells that aren't named, such as most elements' outer s, or in no orbital, as between the atoms. Most metals' empty p shells aren't projected on, so their neighbours' counts and shares take in part of that weight.", "The d shell of Sc is wide enough to take in part of the neighbours' states, so its weight in the filled states and at the Fermi level can be too high.", "These states are calculated without spin–orbit coupling, which would split In 5p."], "values": {"filled_shells": {"Sc 3d": {"electrons_per_atom": 1.7, "centre_eV": -2.05, "lower_mark_eV": -4.9, "upper_mark_eV": -0.3}, "Rh 4d": {"electrons_per_atom": 8.4, "centre_eV": -2.57, "lower_mark_eV": -3.9, "upper_mark_eV": -1.4}, "In 5s": {"electrons_per_atom": 1.1, "centre_eV": -6.34, "lower_mark_eV": -8.6, "upper_mark_eV": -2.1}, "In 5p": {"electrons_per_atom": 2.3, "centre_eV": -3.17, "lower_mark_eV": -6.8, "upper_mark_eV": -0.6}}, "states_at_the_fermi_level_per_eV_per_atom": 0.47, "mean_states_per_eV_per_atom_in_ranges_from_the_fermi_level": {"−1.5 to 0 eV": 0.53, "−0.3 to 0 eV": 0.43, "0 to 0.3 eV": 0.46, "0 to 1.5 eV": 0.61}, "shares_at_the_fermi_level_percent": {"Sc 3d": 42, "In 5p": 29, "Rh 4d": 16, "In 5s": 3, "the rest": 11}, "states_at_the_fermi_level_per_eV_per_atom_of_its_element": {"Sc 3d": 0.69, "Rh 4d": 0.26, "In 5s": 0.035, "In 5p": 0.31}}, "structure": {"cell": {"a": 9.578, "b": 4.335, "c": 7.071, "beta": 109.21}, "sites": [["Sc", "4i", 0.3465, 0, 0.1959], ["Rh", "4i", 0.3522, 0, 0.8129], ["In", "2a", 0, 0, 0], ["In", "4i", 0.1324, 0, 0.4512]], "relaxed_in": "r²SCAN", "starting_structure": "a calculated one from the Alexandria database"}, "ground_state": {"method": "r²SCAN", "program": "our DFT code", "energy_above_hull_meV_per_atom": 62, "magnetic_order": "none"}, "notes_on_the_results": {"notes": ["Within 1.5 eV of the Fermi level the density of states, per eV and atom and averaged over about 0.1 eV, is highest (1.16) at the upper end of that range. Within 1.5 eV of the Fermi level it is lowest (0.36) at +1.05 eV."]}, "run_times": {"this_property": ["Our DFT code, r²SCAN single point with density of states (7 atoms, 486 k-points, 2,890-point k-mesh for the density of states): 34 s on 16 vCPUs (AMD EPYC)."]}}